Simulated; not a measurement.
{"formula": "Ba3SbP", "space_group": "P2_1/c", "property": "band gap", "method": {"name": "HSE06, without phonons or spin–orbit coupling, but for the values that name the coupling", "program": "dft", "known_error": "In our tests on 150 semiconductors to which it gave 1 to 4 eV, HSE06 missed the measured gap by 0.3 eV on average, and was up to about 1 eV too narrow in ionic ones."}, "notes": ["HSE06's band edges were sought on its k-mesh, at points where the ground state's bands lie at or near their edges, and where its own levels pointed to a narrower gap. So a place that symmetry doesn't fix is usually taken from those bands, and is only rough.", "The change that spin–orbit coupling makes to the gap is from HSE06 made self-consistent with it.", "Coordinates of k are in the reciprocal axes of the conventional cell."], "structure": {"cell": {"a": 9.634, "b": 8.948, "c": 9.319, "beta": 100.26}, "sites": [["Ba", "4e", 0.0464, 0.0005, 0.2192], ["Ba", "4e", 0.2602, 0.6109, 0.0783], ["Ba", "4e", 0.3718, 0.2082, 0.9793], ["Sb", "4e", 0.4062, 0.5654, 0.7628], ["P", "4e", 0.0636, 0.216, 0.5159]], "relaxed_in": "r²SCAN+rVV10", "starting_structure": "a calculated one from the Alexandria database"}, "values": {"band_gap_eV": 1.3, "gap_type": "indirect", "valence_top_at": "zone-boundary point k = (0.5, 0, 0)", "conduction_bottom_at": "near k = (0.07, 0, −0.51)", "least_direct_gap_eV": 1.36, "least_direct_gap_at": "Γ", "band_gap_with_spin_orbit_eV": 1.28, "least_direct_gap_with_spin_orbit_eV": 1.34}, "ground_state": {"method": "r²SCAN+rVV10", "program": "dft", "energy_above_hull_meV_per_atom": 29, "band_gap_eV": 0.93, "band_gap_with_spin_orbit_eV": 0.92, "magnetic_order": "none"}, "run_times": {"this_property": ["HSE06 single point with band energies (20 atoms, 18 k-points, bands at 8 k-points): 45 s on 32 vCPUs (AMD EPYC).", "HSE06 single point with band energies (20 atoms, 6 k-points, bands at 2 k-points): 41 s on 16 vCPUs (AMD EPYC).", "HSE06+SOC single point with band energies (20 atoms, 6 k-points, bands at 2 k-points): 3.1 min on 32 vCPUs (AMD EPYC).", "Together these used 2.2 vCPU-hours."]}}